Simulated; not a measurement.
{"formula": "Y2CuAgGa2", "space_group": "P3m1", "property": "relaxed structure and formation energy", "method": {"name": "r²SCAN", "program": "dft", "known_error": "On alloys and other crystals with few anions or none in our tests, it missed measured formation enthalpies by 0.05 eV per atom and volumes by 1.5% on average. Its competing phases and elements may have used any of our builds. Put on one zero, their energies agreed within 0.13 meV per atom in nine of ten, but about one magnetic run in fifty ended in another state."}, "notes": ["A learned potential took the relaxation's first steps, and DFT finished it. No distortion of lower symmetry was looked for, except any that an order of spins or orbitals brings, so the crystal may be unstable against one.", "The hull is built from a list of measured and predicted phases of these elements, in the same method. Most of those were relaxed by a learned potential and then loosely by DFT, which in a few left the potential's cell as it was.", "In our tests the cohesive energies of 22 transition metals missed by 0.4 eV per atom on average, and a compound carries its elements' errors in proportion.", "The states at the Fermi level are averaged over about 0.1 eV.", "A label such as Y1 counts that element's sites, in the structure's order.", "The formation energy is relative to hcp Y (ferromagnetic in r²SCAN, unlike the real metal; the moments lower that metal by about 40 meV per Y atom), fcc Cu, fcc Ag and α-Ga.", "Our list of phases has no other structure of this formula, so none was compared."], "values": {"formation_energy_eV_per_atom": -0.548, "energy_above_hull_meV_per_atom": 29, "cohesive_energy_eV_per_atom": 4.0, "band_gap_eV": 0.0, "states_at_fermi_level_per_eV_per_atom": 0.38, "unenhanced_sommerfeld_coefficient_mJ_per_K2_per_mol_of_atoms": 0.89, "density_g_per_cm3": 6.71, "volume_Å3_per_atom": 20.14, "magnetic_order": "none", "dimensions_of_bonding": 3, "is_polar": true, "nearest_neighbours_Å": {"Cu–Ga": 2.57, "Ag–Ga": 2.58, "Y–Ga": 3.02, "Y–Cu": 3.07}, "neighbours": {"Y1": "3 Cu at 3.07 Å, 3 Ag at 3.10 Å, 6 Ga (3 at 3.16 and 3 at 3.25 Å) and 2 Y at 3.44 and 3.63 Å", "Y2": "6 Ga (3 at 3.02 and 3 at 3.05 Å), 3 Cu at 3.11 Å, 3 Ag at 3.18 Å and 2 Y at 3.44 and 3.63 Å", "Cu": "3 Ga at 2.57 Å and 6 Y (3 at 3.07 and 3 at 3.11 Å)", "Ag": "3 Ga at 2.58 Å and 6 Y (3 at 3.10 and 3 at 3.18 Å)", "Ga1": "3 Cu at 2.57 Å, 6 Y (3 at 3.02 and 3 at 3.16 Å) and 1 Ga at 3.23 Å", "Ga2": "3 Ag at 2.58 Å, 6 Y (3 at 3.05 and 3 at 3.25 Å) and 1 Ga at 3.23 Å"}, "shortest_distances_of_other_pairs_Å": {"Cu–Ag": 3.42}, "lowest_mixture_of_other_formulas": [{"formula": "YAgGa", "space_group": "Imm2", "share_of_atoms": 0.5, "formation_energy_eV_per_atom": -0.573, "structure_is_by_analogy": true}, {"formula": "YCuGa", "space_group": "Pnma", "share_of_atoms": 0.5, "formation_energy_eV_per_atom": -0.58, "structure_is_from": "Alexandria"}], "energy_above_that_mixture_meV_per_atom": 29}, "structure": {"cell": {"a": 4.445, "c": 7.063}, "sites": [["Y", "1a", 0, 0, 0], ["Y", "1a", 0, 0, 0.4864], ["Cu", "1b", "1/3", "2/3", 0.2374], ["Ag", "1b", "1/3", "2/3", 0.7527], ["Ga", "1c", "2/3", "1/3", 0.2614], ["Ga", "1c", "2/3", "1/3", 0.7186]], "relaxed_in": "r²SCAN", "before_relaxation": {"source": "a calculated one from the Open Quantum Materials Database", "space_group": "P3m1", "cell": {"a": 4.493, "c": 7.046}, "sites": [["Y", "1a", 0, 0, 0], ["Y", "1a", 0, 0, 0.487], ["Cu", "1b", "1/3", "2/3", 0.2367], ["Ag", "1b", "1/3", "2/3", 0.7533], ["Ga", "1c", "2/3", "1/3", 0.2642], ["Ga", "1c", "2/3", "1/3", 0.7141]]}}, "notes_on_the_results": {"notes": ["No lower state came from starting with parallel or opposed spins."]}, "run_times": {"relaxation_and_ground_state": ["The learned potential PET-MAD, first guess at the structure, which DFT may not use (6 atoms): 10 s on 4 vCPUs (AMD EPYC).", "r²SCAN single point, 11 runs: from 9 s (6 atoms, 320 k-points, light settings) to 32 s (12 atoms, 192 k-points, spin-polarised, light settings) on 4 vCPUs (AMD EPYC), summing to 3.0 min.", "r²SCAN single point, 2 runs (12 atoms, 256 k-points, spin-polarised, light settings): 23 to 24 s each on 16 vCPUs (AMD EPYC).", "r²SCAN relaxation (6 atoms, 450 k-points, 6 steps): 27 s on 4 vCPUs (AMD EPYC).", "r²SCAN single point with band energies (6 atoms, 450 k-points, bands at 254 k-points): 25 s on 4 vCPUs (AMD EPYC).", "Together these used 29 vCPU-minutes."]}}